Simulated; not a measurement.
{"material": "amorphous Zr₂Al₂O₇", "defect": "Hf in place of Zr", "method": "These results are calculated by density functional theory, in the hybrid HSE06 unless a key names another functional. The film is modelled by 6 periodic cells, with no surface, which were chosen from 8 for a low energy and a wide gap. First the learned potential PET-MAD-S 1.6 quenched them from the melt at about 60 K/ps, with springs to keep hot anions from pairing. r²SCAN then aged each by keeping whichever of over 100 local disturbances lowered it, and r²SCAN+rVV10 relaxed it to zero stress. Plain r²SCAN then relaxed its atoms once more. Each site is a random Zr atom of a cell. The film only relaxes about the defect, and isn't melted or annealed with it, so an impurity that was there during growth may be bonded otherwise. Our plane-wave PAW DFT code relaxed each charge at fixed volume and spin, first in r²SCAN (500 eV) from distorted starts and from the neighbouring charges' structures, and then in HSE06 (450 eV) from the best of those, at Γ. Spin–orbit coupling and zero-point motion are left out. Charged cells have Kumagai and Oba's correction, and vertical levels that of Gake et al., both in our own code, with the film's dielectric constants from perturbation theory in r²SCAN, at Γ in one to three of its cells.", "known_error": "In our tests, mostly on vacancies, H and main-group guests in oxides and nitrides, a site's thermodynamic level in HSE06 moved by 0.05 eV in VASP at the same structures (root mean square), by 0.2 in a cell four times as large, and by 0.2 with 60% more starts, which moved a mean of six sites by 0.1. Most hardly moved, and a few by 1 eV or more. Those starts moved HSE06's vertical levels by 0.4 eV, and formation energies in both HSE06 and r²SCAN by 0.2, apart from two sites in Si₃N₄. Where we compared them, HSE06's gaps of such cells lay from about 1.5 eV under measured ones (SiO₂ and AlN) to about 1 over (Nb₂O₅), so whether a level near an edge is in a real film's gap isn't settled.", "check_against_measurements": "In HSE06, eleven vertical levels in amorphous oxides were 0.9 eV from measured absorption, photoemission and detrapping energies (root mean square), which misses our bar of 0.6, though an absorption also has the attraction that these leave out. The error in a change was 1.2 eV, against 2.1 for predicting none. HSE06's thermodynamic levels in two silicate glasses failed against redox potentials in melts: under 80% of pairs were in order, and changes were worse than predicting none. A melt compensates each charge and these cells don't, and the errors follow the defect's charge, by about 1 eV for each unit.", "definitions": "A level is the Fermi level at which two relaxed charges are equal in energy, whatever barrier lies between them. A vertical level keeps the atoms of its first charge, and has no attraction between electron and hole. Each method's edges are its own highest filled and lowest empty levels of the same cell with nothing added. They can be tail states, and they and the film's own traps can lie on the miscoordinated atoms that a fast quench leaves. U is the level at which a charge gains an electron less that at which it loses one. It is given only at sites where every carrier is on or beside the defect, and the spin on the Hf changes in both steps with no bond between anions made or broken, so its mean needn't be the difference of the mean levels. A carrier counts as spread if under about half of it lies in a sphere of 15 atoms' volume. So small a cell can't hold a shallow, hydrogen-like state. A state with no unpaired electron is spin-restricted. Each method has its own state of each charge, which is the lowest that it found, except that one with a spread carrier has to be 0.7 eV lower to count, and one with a carrier trapped elsewhere 0.5 eV. Charges that weren't tried can be lower, as the film itself can trap further carriers. A bond is any contact within 0.45 Å of the covalent radii's sum that no third atom bridges at over 80°. Formation energies have the Fermi level at the method's own valence edge, and exchange atoms with hcp Hf and ω-Zr. They leave out what the glass itself gained, where undoing the defect shows a gain. If the Hf held all the change, its formal valence would be the charge plus 4.", "charges_tried": ["+1", "0", "−1"], "sites": 6, "levels": [{"charges": "+1/0", "above_valence_edge_in_hse06_ev": {"mean": 0.79, "standard_deviation": 0.29, "sites": 6}, "below_conduction_edge_in_hse06_ev": {"mean": 4.48, "standard_deviation": 0.24, "sites": 6}, "above_valence_edge_by_site_in_hse06_ev": [0.99, 0.81, 1.05, 0.64, 0.3, 0.96], "above_valence_edge_where_all_carriers_are_on_or_beside_the_defect_in_hse06_ev": {"mean": 0.63, "standard_deviation": 0.33, "sites": 3}, "above_valence_edge_in_r2scan_ev": {"mean": 0.17, "standard_deviation": 0.11, "sites": 6}, "notes_on_hse06": ["At 3 of the 6 sites a carrier lies mainly on the film's atoms beyond the defect's first neighbours at charge +1, in a trap that the film has anyway or that the defect made.", "At 3 of the 6 sites the spin changes on the atoms beside the Hf, and hardly on the Hf itself."]}, {"charges": "0/−1", "above_valence_edge_in_hse06_ev": {"mean": 4.81, "standard_deviation": 0.15, "sites": 6}, "below_conduction_edge_in_hse06_ev": {"mean": 0.46, "standard_deviation": 0.26, "sites": 6}, "above_valence_edge_by_site_in_hse06_ev": [4.99, 4.79, 4.95, 4.55, 4.85, 4.76], "above_valence_edge_where_all_carriers_are_on_or_beside_the_defect_in_hse06_ev": {"mean": 4.9, "standard_deviation": 0.07, "sites": 2}, "above_valence_edge_in_r2scan_ev": {"mean": 3.89, "standard_deviation": 0.12, "sites": 6}, "notes_on_hse06": ["At 4 of the 6 sites a carrier lies mainly on the film's atoms beyond the defect's first neighbours at charge −1, in a trap that the film has anyway or that the defect made."]}], "vertical_levels": [{"from_charge": "+1", "to_charge": "0", "above_valence_edge_in_hse06_ev": {"mean": 2.31, "standard_deviation": 0.39, "sites": 3}, "below_conduction_edge_in_hse06_ev": {"mean": 2.89, "standard_deviation": 0.16, "sites": 3}, "above_valence_edge_by_site_in_hse06_ev": [null, null, null, 2.32, 1.91, 2.69], "notes_on_hse06": ["At 3 of the 6 sites there is no value, as a carrier lay away from the defect, the orbital nearest the gap wasn't the defect's, the changed state wasn't found on it, or a calculation failed. The mean leaves such sites out."]}, {"from_charge": "−1", "to_charge": "0", "above_valence_edge_in_hse06_ev": {"mean": 3.64, "standard_deviation": 0.26, "sites": 2}, "below_conduction_edge_in_hse06_ev": {"mean": 1.38, "standard_deviation": 0.2, "sites": 2}, "above_valence_edge_by_site_in_hse06_ev": [null, null, 3.82, null, 3.45, null], "notes_on_hse06": ["At 4 of the 6 sites there is no value, as a carrier lay away from the defect, the orbital nearest the gap wasn't the defect's, the changed state wasn't found on it, or a calculation failed. The mean leaves such sites out."]}], "states_in_hse06": [{"charge": "+1", "sites_by_where_its_carriers_lie": {"some trapped elsewhere in the film": 3, "on or beside the defect": 3}, "sites_where_it_is_the_lowest_of_the_charges_tried_somewhere_in_the_gap": 6, "sites_by_unpaired_electrons": {"1": 6}, "sites_by_element_with_most_spin": {"O": 6}, "the_guests_spin_and_bonds_are_of": "the 3 of these sites with no carrier elsewhere", "spin_on_the_added_Hf_where_the_state_has_unpaired_electrons": {"mean": -0.01, "standard_deviation": 0.0, "sites": 3}, "bonds_of_the_added_Hf": {"O": {"mean_number": 7.0, "mean_length_angstrom": 2.17}}, "formation_energy_in_r2scan_ev": {"mean": -0.31, "standard_deviation": 0.11, "sites": 6}}, {"charge": "0", "sites_where_it_is_the_lowest_of_the_charges_tried_somewhere_in_the_gap": 6, "sites_by_unpaired_electrons": {"0": 6}, "bonds_of_the_added_Hf": {"O": {"mean_number": 6.8, "mean_length_angstrom": 2.17}}, "formation_energy_in_r2scan_ev": {"mean": -0.14, "standard_deviation": 0.06, "sites": 6}}, {"charge": "−1", "sites_by_where_its_carriers_lie": {"some trapped elsewhere in the film": 4, "on or beside the defect": 2}, "sites_where_it_is_the_lowest_of_the_charges_tried_somewhere_in_the_gap": 6, "sites_by_unpaired_electrons": {"1": 6}, "sites_by_element_with_most_spin": {"Zr": 5, "Hf": 1}, "the_guests_spin_and_bonds_are_of": "the 2 of these sites with no carrier elsewhere", "spin_on_the_added_Hf_where_the_state_has_unpaired_electrons": {"mean": 0.3, "standard_deviation": 0.04, "sites": 2}, "bonds_of_the_added_Hf": {"O": {"mean_number": 7.5, "mean_length_angstrom": 2.26}}, "formation_energy_in_r2scan_ev": {"mean": 3.75, "standard_deviation": 0.12, "sites": 6}}], "film": {"cells": 6, "atoms_in_a_cell": {"Al": 20, "O": 70, "Zr": 20}, "atoms_of_all_its_cells_by_number_of_bonds_in_r2scan": {"Al": {"4": 47, "5": 56, "6": 17}, "O": {"2": 7, "3": 295, "4": 111, "5": 7}, "Zr": {"5": 6, "6": 38, "7": 58, "8": 18}}, "density_in_r2scan_rvv10_g_per_cm3": 4.6, "static_dielectric_constant_in_r2scan": 15.85, "electronic_dielectric_constant_in_r2scan": 3.96, "gap_in_hse06_ev": 5.27, "gap_in_r2scan_ev": 4.08, "cells_found_to_trap_one_hole_stably_with_nothing_added_in_hse06": "6 of 6", "level_of_that_hole_above_valence_edge_in_hse06_ev": {"mean": 0.92, "standard_deviation": 0.11, "sites": 6}, "cells_found_to_trap_one_electron_stably_with_nothing_added_in_hse06": "6 of 6", "level_of_that_electron_above_valence_edge_in_hse06_ev": {"mean": 4.69, "standard_deviation": 0.18, "sites": 6}}, "run_times": ["a batch of r²SCAN relaxations in our DFT code, 60 runs (110 atoms): 10 to 462 s each on 16 vCPUs (AMD EPYC).", "a batch of HSE06 relaxations in our DFT code, 33 runs (110 atoms): 31 to 1,003 s each on 16 vCPUs (AMD EPYC).", "a batch of HSE06 single points in our DFT code, 4 runs (110 atoms): 28 to 81 s each on 16 vCPUs (AMD EPYC)."]}